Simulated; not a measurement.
{"formula": "ZrO2", "crystal": "monoclinic ZrO2", "space_group": "P2_1/c", "property": "how much a point defect lowers the lattice thermal conductivity", "of": {"defect": "B on Zr's site", "site": "4e (0.2237, 0.0419, 0.2903)", "charge": -1, "unpaired_electrons": 0, "guest's_distance_from_that_site_in_r²SCAN_Å": 1.29, "masses_amu": {"B": 10.8, "Zr": 91.2}, "1e20_per_cm3_as_percent_of_the_atoms": 0.12}, "series": ["Defects on Zr's site in monoclinic ZrO2, at a charge of −1, as scatterers of heat", "B on Zr's site in monoclinic ZrO2, at each charge, as a scatterer of heat", "B on Zr's site in different crystals, at a charge of −1, as a scatterer of heat"], "method": {"programs": "VASP 6.6.1 for the forces, phono3py 4.13 for three-phonon scattering and the Boltzmann equation, FourPhonon 1.3 for four-phonon scattering, and our own scripts for the sum over the three lowest branches, isotope scattering (by Tamura's formula), relaxations, force constants and T-matrix", "steps": ["The defect's spin and starting structure were taken from a separate search of ours in VASP, among several structures.", "It was relaxed in r²SCAN in supercells of 72 and 144 sites, and from r²SCAN's structure in HSE06 and in PBEsol in 72, each at that method's own lattice constants, in a uniform background charge. Its distances and stretching constants are given for the large supercell in r²SCAN, and for the small one in the other two.", "In each of those, force constants were calculated for the guest and its first neighbours, and for any far-moved or spin-bearing atoms and their neighbours, by moves of ±0.02 Å, with symmetry used for equivalent atoms. In r²SCAN's small supercell that was done for the nearest 16 atoms, out to about the second neighbours, and every method takes the outer ones' part from there. HSE06 and PBEsol take the change from the small supercell to the large one from r²SCAN. Further out, to about 9 Å, the change in the force constants comes from the defect's strain and the pure crystal's third-order constants.", "Each phonon's rate of scattering is the T-matrix's, which holds to all orders for one defect in an endless crystal (after Mingo and others, 2010). It's averaged over the defect's orientations, multiplied by the concentration, and added to the phonon's other rates. A rate that is given for a frequency is a weighted mean over the phonons within about 12% of it, each scaled to it as the fourth power (or within about 20% and as the square, for the pure crystal's). So near a sharp resonance it can be far from the rate at that very frequency. Mass and bonds interfere, so their separate parts don't add up to the whole. A resonance here is a frequency at which one scattering channel's phase shift rises through an odd multiple of π/2, where that channel scatters as strongly as it can. It may be sharp or very broad, and is counted only if the shift goes on by at least 0.1π before it falls back. The shifts are found with the crystal's spectrum smoothed over about 0.2% of its highest frequency, so a resonance that needs a sharper feature of that spectrum, such as a flat band's edge, isn't counted. In 200 tests on coarser grids of frequencies and wavevectors, 96% gave the same result within 3%. In the others the lowest resonance moved by up to 60%, or was found on only one grid.", "The pure crystal was relaxed in each method, at 0 K and with no thermal expansion. HSE06's was relaxed in r²SCAN with the hybrid's change in the forces and stress added, as found in a supercell of 72 atoms.", "Its harmonic force constants come from moving each atom by ±0.02 Å, in r²SCAN in a supercell of 144 atoms. HSE06's and PBEsol's are those, plus the method's own difference from r²SCAN in 72 atoms. Each supercell has one k-point, away from Γ, and a cutoff of 420 eV. The dipoles' long-range part has VASP's Born charges in PBEsol, and the electronic permittivity in r²SCAN from our DFT code. It's multiplied by 1.04 in HSE06 and 0.92 in PBEsol, as fitted to their distant force constants.", "Its third- and fourth-order constants were fitted to the forces in small, randomly shaken supercells, in r²SCAN and in PBEsol. HSE06 has no fit of its own. It takes r²SCAN's, with the third order multiplied by 1.03, the ratio of the two methods' cubic forces in one shaken supercell.", "The conductivity is the lattice's alone, with three-phonon, four-phonon and natural isotope scattering, and is a mean over directions unless one is named. Relaxation times were summed over a mesh of 2,197 wavevectors, except in the three lowest branches, which our own script summed over 6,000 distinct ones that crowd towards Γ. There the three- and four-phonon rates are interpolated, with the three-phonon ones near Γ calculated on meshes two and four times as fine. For longer waves than were calculated, both are taken to fall as the square of the frequency. What the full solution of the Boltzmann equation adds to the relaxation times' result was taken from a mesh of 125 wavevectors, and the tunnelling between branches was added."], "known_error": "This method missed our pass mark against measurements at 300 K. For 11 impurities that give few free carriers, r²SCAN's added thermal resistivity is typically off by a factor of 1.6, either way, where the mark was 1.5. The worst three are off by 2.5 to 3, and the conductivity itself typically by 22%. Of 21 pairs of their samples that differ clearly, 15 are in the right order. A twelfth impurity gave no result. No oxide is in that check. It's much worse for dopants that give free carriers. For five in Si, 3C-SiC and GaN, the measured added resistivity is typically four times r²SCAN's, and can be far more, probably because the carriers' own scattering is left out. So these values aren't those of a crystal with that many free carriers. The change in the force constants is cut off beyond the nearest atoms, in every method alike. Against r²SCAN's own forces for a frozen sound wave, on ten dopants, that put the bonds' part of the scattering off by about 10% in the middle of the acoustic band, and by a typical factor of 1.5 (2.7 at worst) at the lowest frequencies tested, either way. Against published calculations of 12 defects, r²SCAN's added resistivity is within 40% for nine. For three shallow dopants it's about two to four times smaller than theirs, which we haven't explained."}, "results": {"r²SCAN": {"mean_conductivity_at_300_K_without_free_carriers_W_per_m_K": {"pure": 10.9, "1e17 per cm³": 10.9, "1e18 per cm³": 10.8, "1e19 per cm³": 10.5, "1e20 per cm³": 8.48, "1e21 per cm³": 4.32}, "defects_per_cm3_that_lower_it_by": {"a tenth": 3.6e+19, "half": 5.2e+20}, "with_1e20_defects_per_cm3": {"fall_at_300_K_percent": 22, "added_thermal_resistivity_at_300_K_m_K_per_kW": 26, "conductivity_at_300_K_with_part_of_the_scattering_W_per_m_K": {"the change of mass alone": 10.5, "the change of the bonds alone": 8.17}, "other_conductivities_W_per_m_K": {"along a, at 300 K": {"pure": 10.6, "with_defects": 8.27}, "along b, at 300 K": {"pure": 12.6, "with_defects": 9.75}, "across a and b, at 300 K": {"pure": 9.39, "with_defects": 7.43}, "at 200 K": {"pure": 17.6, "with_defects": 11.8}, "at 400 K": {"pure": 8.03, "with_defects": 6.74}, "at 600 K": {"pure": 5.47, "with_defects": 4.93}, "with boundaries that limit free paths to 20 nm, at 300 K": {"pure": 5.2, "with_defects": 4.32}, "with boundaries that limit free paths to 100 nm, at 300 K": {"pure": 7.6, "with_defects": 5.92}, "with boundaries that limit free paths to 1000 nm, at 300 K": {"pure": 9.68, "with_defects": 7.42}}, "below_which_half_of_the_heat_is_carried_by_relaxation_times_at_300_K": {"frequency_THz": {"pure": 2.9}, "free_path_nm": {"pure": 27}}, "mean_scattering_rates_of_phonons_at_300_K_per_ns": {"1.5 THz": {"by_the_defects": 7.9, "by_their_mass_alone": 0.35, "by_their_bonds_alone": 9.0, "in_the_pure_crystal": 55}, "2 THz": {"by_the_defects": 26, "by_their_mass_alone": 1.0, "by_their_bonds_alone": 36, "in_the_pure_crystal": 85}, "3 THz": {"by_the_defects": 110, "by_their_mass_alone": 5.4, "by_their_bonds_alone": 150, "in_the_pure_crystal": 170}, "4 THz": {"by_the_defects": 140, "by_their_mass_alone": 15, "by_their_bonds_alone": 150, "in_the_pure_crystal": 270}, "6 THz": {"by_the_defects": 180, "by_their_mass_alone": 66, "by_their_bonds_alone": 170, "in_the_pure_crystal": 480}, "8 THz": {"by_the_defects": 190, "by_their_mass_alone": 59, "by_their_bonds_alone": 200, "in_the_pure_crystal": 680}}}, "lowest_resonance": {"frequency_THz": 5.9}, "the_guest's_neighbours": [{"to": "1 O", "distance_Å": 1.37, "stretching_constant_eV_per_Å2": 24.7}, {"to": "1 O", "distance_Å": 1.38, "stretching_constant_eV_per_Å2": 21.8}, {"to": "1 O", "distance_Å": 1.4, "stretching_constant_eV_per_Å2": 18.9}, {"to": "1 Zr", "distance_Å": 2.57, "stretching_constant_eV_per_Å2": 7.4}, {"to": "1 O", "distance_Å": 3.14, "stretching_constant_eV_per_Å2": -0.9}, {"to": "1 O", "distance_Å": 3.27, "stretching_constant_eV_per_Å2": -0.8}, {"to": "2 O", "distance_Å": 3.33, "stretching_constant_eV_per_Å2": -0.6}], "Zr's_neighbours_in_the_pure_crystal": [{"to": "1 O", "distance_Å": 2.06, "stretching_constant_eV_per_Å2": 6.4}, {"to": "1 O", "distance_Å": 2.07, "stretching_constant_eV_per_Å2": 5.7}, {"to": "1 O", "distance_Å": 2.15, "stretching_constant_eV_per_Å2": 3.5}, {"to": "2 O", "distance_Å": 2.17, "stretching_constant_eV_per_Å2": 3.2}, {"to": "1 O", "distance_Å": 2.26, "stretching_constant_eV_per_Å2": 1.2}, {"to": "1 O", "distance_Å": 2.26, "stretching_constant_eV_per_Å2": -0.1}], "principal_stiffnesses_against_moving_that_atom_alone_eV_per_Å2": {"B": [16.6, 38.7, 52.4], "Zr in the pure crystal": [21.6, 22.9, 23.0]}}, "HSE06": {"mean_conductivity_at_300_K_without_free_carriers_W_per_m_K": {"pure": 10.7, "1e17 per cm³": 10.7, "1e18 per cm³": 10.7, "1e19 per cm³": 10.4, "1e20 per cm³": 8.45, "1e21 per cm³": 4.38}, "defects_per_cm3_that_lower_it_by": {"a tenth": 3.8e+19, "half": 5.6e+20}, "with_1e20_defects_per_cm3": {"fall_at_300_K_percent": 21, "added_thermal_resistivity_at_300_K_m_K_per_kW": 25, "conductivity_at_300_K_with_part_of_the_scattering_W_per_m_K": {"the change of mass alone": 10.3, "the change of the bonds alone": 8.15}, "other_conductivities_W_per_m_K": {"along a, at 300 K": {"pure": 10.7, "with_defects": 8.4}, "along b, at 300 K": {"pure": 12.0, "with_defects": 9.39}, "across a and b, at 300 K": {"pure": 9.44, "with_defects": 7.56}, "at 200 K": {"pure": 17.5, "with_defects": 11.9}, "at 400 K": {"pure": 7.95, "with_defects": 6.73}, "at 600 K": {"pure": 5.42, "with_defects": 4.9}, "with boundaries that limit free paths to 20 nm, at 300 K": {"pure": 5.15, "with_defects": 4.3}, "with boundaries that limit free paths to 100 nm, at 300 K": {"pure": 7.5, "with_defects": 5.88}, "with boundaries that limit free paths to 1000 nm, at 300 K": {"pure": 9.53, "with_defects": 7.39}}, "below_which_half_of_the_heat_is_carried_by_relaxation_times_at_300_K": {"frequency_THz": {"pure": 2.9}, "free_path_nm": {"pure": 27}}, "mean_scattering_rates_of_phonons_at_300_K_per_ns": {"1.5 THz": {"by_the_defects": 7.3, "by_their_mass_alone": 0.33, "by_their_bonds_alone": 8.2, "in_the_pure_crystal": 54}, "2 THz": {"by_the_defects": 24, "by_their_mass_alone": 0.98, "by_their_bonds_alone": 32, "in_the_pure_crystal": 86}, "3 THz": {"by_the_defects": 110, "by_their_mass_alone": 5.1, "by_their_bonds_alone": 150, "in_the_pure_crystal": 170}, "4 THz": {"by_the_defects": 140, "by_their_mass_alone": 15, "by_their_bonds_alone": 160, "in_the_pure_crystal": 280}, "6 THz": {"by_the_defects": 180, "by_their_mass_alone": 66, "by_their_bonds_alone": 170, "in_the_pure_crystal": 490}, "8 THz": {"by_the_defects": 190, "by_their_mass_alone": 55, "by_their_bonds_alone": 200, "in_the_pure_crystal": 690}}}, "lowest_resonance": {"frequency_THz": 5.9}, "the_guest's_neighbours": [{"to": "1 O", "distance_Å": 1.36, "stretching_constant_eV_per_Å2": 26.3}, {"to": "1 O", "distance_Å": 1.37, "stretching_constant_eV_per_Å2": 23.7}, {"to": "1 O", "distance_Å": 1.4, "stretching_constant_eV_per_Å2": 20.3}, {"to": "1 Zr", "distance_Å": 2.55, "stretching_constant_eV_per_Å2": 7.7}, {"to": "1 O", "distance_Å": 3.15, "stretching_constant_eV_per_Å2": -0.9}, {"to": "1 O", "distance_Å": 3.27, "stretching_constant_eV_per_Å2": -0.9}, {"to": "2 O", "distance_Å": 3.34, "stretching_constant_eV_per_Å2": -0.7}], "Zr's_neighbours_in_the_pure_crystal": [{"to": "1 O", "distance_Å": 2.05, "stretching_constant_eV_per_Å2": 6.2}, {"to": "1 O", "distance_Å": 2.06, "stretching_constant_eV_per_Å2": 5.4}, {"to": "3 O", "distance_Å": 2.15, "stretching_constant_eV_per_Å2": 3.3}, {"to": "1 O", "distance_Å": 2.25, "stretching_constant_eV_per_Å2": 1.0}, {"to": "1 O", "distance_Å": 2.26, "stretching_constant_eV_per_Å2": -0.5}], "principal_stiffnesses_against_moving_that_atom_alone_eV_per_Å2": {"B": [17.0, 41.3, 55.2], "Zr in the pure crystal": [22.1, 23.4, 23.7]}}, "PBEsol": {"mean_conductivity_at_300_K_without_free_carriers_W_per_m_K": {"pure": 10.8, "1e17 per cm³": 10.8, "1e18 per cm³": 10.8, "1e19 per cm³": 10.5, "1e20 per cm³": 8.49, "1e21 per cm³": 4.35}, "defects_per_cm3_that_lower_it_by": {"a tenth": 3.6e+19, "half": 5.3e+20}, "with_1e20_defects_per_cm3": {"fall_at_300_K_percent": 22, "added_thermal_resistivity_at_300_K_m_K_per_kW": 26, "conductivity_at_300_K_with_part_of_the_scattering_W_per_m_K": {"the change of mass alone": 10.5, "the change of the bonds alone": 8.17}, "other_conductivities_W_per_m_K": {"along a, at 300 K": {"pure": 10.4, "with_defects": 8.18}, "along b, at 300 K": {"pure": 12.8, "with_defects": 9.9}, "across a and b, at 300 K": {"pure": 9.34, "with_defects": 7.39}, "at 200 K": {"pure": 17.9, "with_defects": 12.0}, "at 400 K": {"pure": 7.98, "with_defects": 6.72}, "at 600 K": {"pure": 5.42, "with_defects": 4.88}, "with boundaries that limit free paths to 20 nm, at 300 K": {"pure": 5.16, "with_defects": 4.29}, "with boundaries that limit free paths to 100 nm, at 300 K": {"pure": 7.55, "with_defects": 5.89}, "with boundaries that limit free paths to 1000 nm, at 300 K": {"pure": 9.64, "with_defects": 7.41}}, "below_which_half_of_the_heat_is_carried_by_relaxation_times_at_300_K": {"frequency_THz": {"pure": 2.8}, "free_path_nm": {"pure": 28}}, "mean_scattering_rates_of_phonons_at_300_K_per_ns": {"1.5 THz": {"by_the_defects": 8.2, "by_their_mass_alone": 0.36, "by_their_bonds_alone": 9.5, "in_the_pure_crystal": 55}, "2 THz": {"by_the_defects": 28, "by_their_mass_alone": 1.1, "by_their_bonds_alone": 39, "in_the_pure_crystal": 86}, "3 THz": {"by_the_defects": 110, "by_their_mass_alone": 5.7, "by_their_bonds_alone": 150, "in_the_pure_crystal": 170}, "4 THz": {"by_the_defects": 140, "by_their_mass_alone": 15, "by_their_bonds_alone": 150, "in_the_pure_crystal": 270}, "6 THz": {"by_the_defects": 170, "by_their_mass_alone": 63, "by_their_bonds_alone": 170, "in_the_pure_crystal": 480}, "8 THz": {"by_the_defects": 190, "by_their_mass_alone": 62, "by_their_bonds_alone": 200, "in_the_pure_crystal": 710}}}, "lowest_resonance": {"frequency_THz": 5.7}, "the_guest's_neighbours": [{"to": "1 O", "distance_Å": 1.37, "stretching_constant_eV_per_Å2": 24.9}, {"to": "1 O", "distance_Å": 1.38, "stretching_constant_eV_per_Å2": 22.4}, {"to": "1 O", "distance_Å": 1.41, "stretching_constant_eV_per_Å2": 19.3}, {"to": "1 Zr", "distance_Å": 2.55, "stretching_constant_eV_per_Å2": 7.2}, {"to": "1 O", "distance_Å": 2.6, "stretching_constant_eV_per_Å2": -0.9}, {"to": "1 O", "distance_Å": 3.13, "stretching_constant_eV_per_Å2": -0.8}, {"to": "1 O", "distance_Å": 3.25, "stretching_constant_eV_per_Å2": -0.8}, {"to": "2 O", "distance_Å": 3.31, "stretching_constant_eV_per_Å2": -0.6}], "Zr's_neighbours_in_the_pure_crystal": [{"to": "1 O", "distance_Å": 2.05, "stretching_constant_eV_per_Å2": 6.1}, {"to": "1 O", "distance_Å": 2.06, "stretching_constant_eV_per_Å2": 5.7}, {"to": "1 O", "distance_Å": 2.15, "stretching_constant_eV_per_Å2": 3.6}, {"to": "1 O", "distance_Å": 2.15, "stretching_constant_eV_per_Å2": 3.3}, {"to": "1 O", "distance_Å": 2.17, "stretching_constant_eV_per_Å2": 3.3}, {"to": "1 O", "distance_Å": 2.23, "stretching_constant_eV_per_Å2": 1.7}, {"to": "1 O", "distance_Å": 2.25, "stretching_constant_eV_per_Å2": 0.0}], "principal_stiffnesses_against_moving_that_atom_alone_eV_per_Å2": {"B": [14.8, 38.6, 51.5], "Zr in the pure crystal": [21.0, 22.5, 22.7]}}}, "agreement": "At 300 K, 1e20 of these defects per cm³ lower the mean conductivity by 22% in r²SCAN, 21% in HSE06 and 22% in PBEsol. So the methods agree closely on the added resistivity, whose largest value is 1.04 times the smallest. Beside that of the Zr that it replaces, the guest's mean stiffness is 59% higher in r²SCAN, 64% higher in HSE06 and 59% higher in PBEsol. In every method the change of the bonds alone scatters more than that of mass. The lowest resonance is at 5.9 THz in r²SCAN, 5.9 THz in HSE06 and 5.7 THz in PBEsol.", "structure": {"host": {"cell_in_Å": {"r²SCAN": {"a": 5.153, "b": 5.229, "c": 5.327, "β": 99.356}, "HSE06": {"a": 5.146, "b": 5.204, "c": 5.318, "β": 99.431}, "PBEsol": {"a": 5.128, "b": 5.215, "c": 5.293, "β": 99.557}}, "sites_in_r²SCAN": [["Zr", "4e", 0.2237, 0.0419, 0.2903], ["O", "4e", 0.0506, 0.7425, 0.5215], ["O", "4e", 0.4302, 0.1654, 0.6567]], "starting_structure": "a measured one from the Crystallography Open Database"}, "the_guest's_place_in_r²SCAN_as_fractions_of_the_cell": [0.462, 0.122, 0.347], "nearby_atoms_in_r²SCAN_in_Å_from_the_guest_with_x_along_a_and_y_in_the_plane_of_a_and_b": [["B", 0.0, 0.0, 0.0], ["O", 0.05, 0.98, -0.95], ["O", 0.62, -1.23, -0.1], ["O", -0.31, 0.32, 1.33], ["Zr", 1.38, -0.88, 1.99], ["O", 2.42, 0.74, 0.7], ["Zr", 1.79, 2.25, -0.72], ["O", -2.91, 0.82, 0.84], ["O", -2.42, 0.75, -2.06], ["O", -1.92, -2.0, -1.83], ["Zr", -1.66, 1.75, 2.29], ["O", -2.39, -2.09, 0.99], ["Zr", -0.8, 1.72, -2.91], ["O", 0.12, -2.34, 2.59], ["O", 2.84, 0.65, -1.94]]}, "notes": {"on all the methods": ["These values are for this defect alone, spread at random, with no clusters or precipitates. The higher concentrations may be far more than the crystal can dissolve.", "A charged defect comes with free carriers or with other defects that balance its charge, and their own scattering is left out, as is any heat that carriers conduct. For a shallow dopant, the free carriers can scatter more than the dopant does.", "The charge's pull on the ions is included only within the supercell. In 16 tests in r²SCAN, carrying it on to 11 Å by Coulomb's law typically raised the added resistivity by about 10% (from −4 to +21%), so it's probably a little low here, unless other charges screen that pull. The rates at the lowest frequencies typically rose by half, and at most nearly threefold, while some others fell. In 56 more tests it moved the lowest resonance by over 10% in about a tenth, and at most by a factor of two.", "In r²SCAN the guest has moved 1.3 Å off the site of the Zr that it replaces, so it isn't a plain substitution, and is more like an interstitial beside a vacancy.", "Spin–orbit coupling is left out.", "In r²SCAN, the added resistivity at 1e20 per cm³ changes by 1.3% without the finest mesh of wavevectors, by relaxation times, and by 3.5% if the second neighbours' own force constants come from the strain alone.", "One of the pure crystal's shear moduli can be found from its long waves in two ways, which elasticity requires to agree. As speeds of sound, they differ by 9% in r²SCAN, probably from errors in the supercell's most distant force constants. ", "The fit of r²SCAN's third-order constants leaves 11% of the cubic forces unexplained, against 3 to 6% in most of our crystals, so the pure crystal's scattering is less sure.", "The pure crystal's own force constants and scattering rates were calculated once beforehand, in 842 core-hours, which the runs below leave out.", "VASP prints its BRMIX warning once in a charged cell's first, rough run, since that starts from neutral atoms' density. That one is harmless."]}, "run_times": ["r²SCAN relaxation in VASP (72 atoms): 613 s on 16 vCPUs (AMD EPYC).", "r²SCAN force constants in VASP, 4 runs (72 atoms): 483 to 2,020 s each on 16 vCPUs (AMD EPYC, Intel Xeon).", "the change in the force constants, and the supercell's stability, 4 runs: 1 to 2 s each on 4 vCPUs (Intel Xeon).", "r²SCAN relaxation in VASP (144 atoms): 1,107 s on 32 vCPUs (AMD EPYC).", "r²SCAN force constants in VASP, 8 runs (144 atoms): 977 to 1,996 s each on 32 vCPUs (AMD EPYC, Intel Xeon).", "the T-matrix, and the Boltzmann equation in phono3py, 3 runs: 130 to 208 s each on 16 vCPUs (AMD EPYC).", "the scattering's phase shifts, for any resonances, 3 runs: 55 to 74 s each on 16 vCPUs (AMD EPYC, Intel Xeon).", "HSE06 relaxation in VASP (72 atoms): 1,078 s on 32 vCPUs (Intel Xeon).", "HSE06 force constants in VASP, 4 runs (72 atoms): 1,835 to 2,788 s each on 32 vCPUs (AMD EPYC, Intel Xeon).", "PBEsol relaxation in VASP (72 atoms): 269 s on 16 vCPUs (Intel Xeon).", "PBEsol force constants in VASP (72 atoms): 1,675 s on 16 vCPUs (Intel Xeon)."]}